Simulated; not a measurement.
{"formula": "C27H33N3O5", "space_group": "P1", "property": "effective masses", "method": {"name": "r²SCAN+rVV10 without spin–orbit coupling or phonons, as the bare bands' conductivity masses, averaged over each edge's carriers at 300 K", "program": "The DFT code and BoltzTraP2 26.3.1"}, "notes": ["A carrier's mass is the harmonic mean over directions.", "The distance to the next band is the least at one k-point, among the states within 0.1 eV of the edge.", "A density-of-states mass gives the effective density of states at 300 K, and can lie under the conductivity mass where a band isn't parabolic.", "Values are capped at 50 mₑ. A heavier mass is only rough, and the interpolation's noise can make it far too light.", "Coordinates of k are in the reciprocal axes of the conventional cell.", "The remaining notes are on the crystal's structure and ground state.", "In a crystal of molecules, the gap in r²SCAN+rVV10 was typically 35 to 45% narrower than by G₀W₀ in our tests."], "values": {"electron_mass_mₑ": 3.5, "electron_masses_by_direction_mₑ": {"at 5° from b": 1.2, "at 12° from a": 17, "normal to the ab plane": "over 50"}, "electron_density_of_states_mass_mₑ": 5.6, "effective_density_of_conduction_states_at_300_K_per_cm3": 3.3e+20, "conduction_bottom_at": "zone-boundary point k = (−0.5, 0.5, 0.5)", "distance_to_the_next_conduction_band_eV": 0.34, "hole_mass_mₑ": 41, "hole_masses_by_direction_mₑ": {"at 10° from b": 15, "at 17° from a": "over 50", "normal to the ab plane": "over 50"}, "hole_density_of_states_mass_mₑ": 16, "effective_density_of_valence_states_at_300_K_per_cm3": 1.6e+21, "valence_top_at": "zone-boundary point k = (0.5, −0.5, 0)", "distance_to_the_next_valence_band_eV": 1.02}, "structure": {"cell": {"a": 6.879, "b": 8.108, "c": 10.691, "alpha": 93.68, "beta": 106.44, "gamma": 96.58}, "sites": [["C", "1a", 0, 0, 0], ["C", "1a", -0.0171, 0.5777, 0.4741], ["C", "1a", 0.0123, 0.5588, 0.0054], ["C", "1a", 0.0304, 0.4709, 0.5914], ["C", "1a", 0.0722, 0.3362, 0.3997], ["C", "1a", 0.096, 0.6285, 0.8101], ["C", "1a", 0.096, 0.3207, 0.5325], ["C", "1a", 0.1477, 0.8125, 0.8662], ["C", "1a", 0.1352, 0.2257, 0.3199], ["C", "1a", 0.2, 0.567, 0.7116], ["C", "1a", 0.1938, 0.1919, 0.5884], ["C", "1a", 0.2316, 0.0963, 0.3783], ["C", "1a", 0.2648, 0.0794, 0.5124], ["C", "1a", 0.381, 0.95, 0.5669], ["C", "1a", 0.4259, 0.7363, 0.2675], ["C", "1a", 0.4638, 0.8967, 0.3577], ["C", "1a", 0.4735, 0.8636, 0.4956], ["C", "1a", 0.4908, 0.2936, 0.0743], ["C", "1a", 0.6313, 0.4319, 0.5308], ["C", "1a", 0.6585, 0.0032, 0.3532], ["C", "1a", 0.7365, 0.6245, 0.8261], ["C", "1a", 0.7904, 0.7763, 0.0582], ["C", "1a", 0.7962, 0.9596, 0.0295], ["C", "1a", 0.8293, 0.2823, 0.7083], ["C", "1a", 0.8323, 0.4424, 0.6399], ["C", "1a", 0.8652, 0.6044, 0.7319], ["C", "1a", 0.8863, 0.6987, 0.9609], ["H", "1a", 0.1259, 0.0364, 0.0895], ["H", "1a", 0.1198, 0.2455, 0.2186], ["H", "1a", 0.204, 0.431, 0.9294], ["H", "1a", 0.2235, 0.1778, 0.692], ["H", "1a", 0.2823, 0.6725, 0.6811], ["H", "1a", 0.3097, 0.4844, 0.7546], ["H", "1a", 0.296, 0.652, 0.2758], ["H", "1a", 0.3426, 0.1449, 0.913], ["H", "1a", 0.3932, 0.9287, 0.6678], ["H", "1a", 0.3956, 0.766, 0.166], ["H", "1a", 0.4425, 0.199, 0.1319], ["H", "1a", 0.4664, 0.4149, 0.1134], ["H", "1a", 0.568, 0.7709, 0.5363], ["H", "1a", 0.5024, 0.4139, 0.5714], ["H", "1a", 0.5624, 0.674, 0.2924], ["H", "1a", 0.654, 0.2967, 0.0847], ["H", "1a", 0.6247, 0.7098, 0.7934], ["H", "1a", 0.6213, 0.5443, 0.4803], ["H", "1a", 0.6117, 0.3263, 0.458], ["H", "1a", 0.646, 0.028, 0.2524], ["H", "1a", 0.6362, 0.7139, 0.0461], ["H", "1a", 0.6538, 0.5063, 0.8388], ["H", "1a", 0.6839, 0.1216, 0.4132], ["H", "1a", 0.6688, 0.9735, 0.9442], ["H", "1a", 0.7126, 0.2752, 0.7599], ["H", "1a", 0.7903, 0.9382, 0.39], ["H", "1a", 0.788, 0.0417, 0.1118], ["H", "1a", 0.7906, 0.1736, 0.6359], ["H", "1a", 0.849, 0.7052, 0.6679], ["H", "1a", 0.8838, 0.7672, 0.1584], ["H", "1a", 0.9759, 0.2715, 0.7783], ["H", "1a", 0.9739, 0.5229, 0.2755], ["H", "1a", 0.9998, 0.0958, 0.933], ["O", "1a", 0.0024, 0.4777, 0.0976], ["O", "1a", 0.2752, 0.9194, 0.8454], ["O", "1a", 0.2895, -0.0152, 0.3003], ["O", "1a", 0.3718, 0.2651, 0.9396], ["O", "1a", 0.9379, 0.7188, 0.4751], ["N", "1a", -0.0061, 0.4835, 0.3662], ["N", "1a", 0.0242, 0.8404, 0.9393], ["N", "1a", 0.1258, 0.5318, 0.9244]], "relaxed_in": "r²SCAN+rVV10", "starting_structure": "a measured one from the Crystallography Open Database"}, "ground_state": {"method": "r²SCAN+rVV10", "program": "dft", "energy_above_hull_meV_per_atom": 150, "magnetic_order": "none"}, "notes_on_the_results": {"notes": ["Electrons, whose edge lies at the zone-boundary point k = (−0.5, 0.5, 0.5): 1.24 mₑ at 5° from b, 16.7 at 12° from a and 940 normal to the ab plane, with a harmonic mean of 3.47. Their density-of-states mass, with all bands and valleys, is 5.57 mₑ. At the edge's own wavevector, the next band lies 0.46 eV higher. Among the states within 0.1 eV of the edge, that vertical distance falls to about 0.34 eV.", "The valence band comes within 0.02 eV of its top at the zone-boundary point k = (−0.5, 0.5, 0.5) too.", "Holes, whose edge lies at the zone-boundary point k = (0.5, −0.5, 0): 15.1 mₑ at 10° from b, 140 at 17° from a and 2400 normal to the ab plane, with a harmonic mean of 40.6. Their band comes within 0.02 eV of that edge at the zone-boundary point k = (−0.5, 0.5, 0.5), where the gap counts as direct. Their density-of-states mass, with all bands and valleys, is 15.7 mₑ. At the edge's own wavevector, the next band lies 1.04 eV lower. Among the states within 0.1 eV of the edge, that vertical distance falls to about 1.02 eV."], "on_the_method": {"known_error": "We have no test on crystals of molecules or on bands as narrow as its electrons' and holes', whose masses depend strongly on the functional, and whose real carriers often hop as small polarons."}}, "run_times": {"this_property": ["r²SCAN+rVV10 single point with band energies, 6 runs (68 atoms, 18 k-points): from 9 s (bands at 1 k-point) to 3.6 min (bands at 320 k-points) on 16 vCPUs (Intel Xeon), summing to 12 min.", "BoltzTraP2, band interpolation and Boltzmann transport (68 atoms, 3 bands, 580 irreducible k-points): 4 s on 4 vCPUs (AMD EPYC).", "Together these used 3.3 vCPU-hours."]}}